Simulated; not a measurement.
{"formula": "K2AgInCl6", "space_group": "P2_1/c", "property": "orbital make-up of the electronic states", "method": {"name": "r²SCAN+rVV10, with Löwdin's projections of the states", "program": "our DFT code", "known_error": "In our tests on 61 crystals, our DFT code and VASP agreed within 0.05 eV on a centre and 1 point on a share nine times in ten, but another choice of orbitals often changes a share by 10 to 60% of itself, and typically moves a centre by 0.1 eV, or by 0.3 for an early metal's d and 0.7 for a metal's p."}, "notes": ["Our DFT code projects the states on free atoms' orbitals, made orthogonal by Löwdin's method, and our own script averages over energy, so counts and shares are approximate.", "A shell's centre is the mean energy of the middle 80% of its filled states, over all its element's atoms, and its marks are the means around their 10% and 90% points. Its count includes its share of the bonds, so a formally empty shell has one too.", "Energies are from the valence-band top, and states are counted down to −12 eV, or −17 for K 3p, In 5s, In 5p and Cl 3p. A shell may have gaps between its marks, so its centre is a mean and needn't be a level. Weight in a distant band can pull a mark far out, and the centre too.", "The shares of the highest filled and the lowest empty state are means over any states that are degenerate with them. Those within 0.3 eV can differ, since a flatter band nearby can outweigh that state.", "These states are calculated without spin–orbit coupling, which would split In 5p.", "The remaining notes are on the crystal's structure and ground state.", "r²SCAN+rVV10 puts Cu's and Ag's filled d levels too high, so such a compound's gap is typically 1 to 2 eV too narrow, and can close."], "caution": "Some of these results are doubtful; see the notes after them.", "structure": {"cell": {"a": 6.972, "b": 7.365, "c": 12.196, "beta": 124.23}, "sites": [["K", "4e", 0.224, 0.0768, 0.7504], ["Ag", "2a", 0, 0, 0], ["In", "2d", 0.5, 0, 0.5], ["Cl", "4e", 0.1579, 0.1867, 0.4556], ["Cl", "4e", 0.274, 0.708, 0.4575], ["Cl", "4e", 0.3472, 0.0142, 0.2573]], "relaxed_in": "r²SCAN+rVV10", "starting_structure": "a calculated one from the Alexandria database"}, "values": {"filled_shells": {"K 3p": {"electrons_per_atom": 6.0, "centre_eV": -12.12, "lower_mark_eV": -12.2, "upper_mark_eV": -12.1}, "Ag 4d": {"electrons_per_atom": 9.9, "centre_eV": -1.72, "lower_mark_eV": -3.3, "upper_mark_eV": -0.3}, "In 5s": {"electrons_per_atom": 0.8, "centre_eV": -6.95, "lower_mark_eV": -15.1, "upper_mark_eV": -4.0}, "In 5p": {"electrons_per_atom": 1.4, "centre_eV": null, "lower_mark_eV": null, "upper_mark_eV": -2.5}, "Cl 3p": {"electrons_per_atom": 5.6, "centre_eV": -2.31, "lower_mark_eV": -4.1, "upper_mark_eV": -1.1}}, "shares_within_0.3_eV_of_the_valence_band_top_percent": {"Ag 4d": 50, "Cl 3p": 47, "In 5p": 1, "the rest": 2}, "shares_within_0.3_eV_of_the_conduction_band_bottom_percent": {"In 5s": 38, "Cl 3p": 21, "the rest": 41}, "shares_of_the_highest_filled_state_percent": {"Cl 3p": 50, "Ag 4d": 48, "the rest": 2}, "shares_of_the_lowest_empty_state_percent": {"In 5s": 36, "Cl 3p": 18, "the rest": 46}}, "ground_state": {"method": "r²SCAN+rVV10", "program": "our DFT code", "energy_above_hull_meV_per_atom": 0, "magnetic_order": "none"}, "notes_on_the_results": {"notes": ["Part of In 5p lies far down, among the s bands, which pull its lower mark down to −14.7 eV, and can pull its centre too, which comes out at −8.10 eV, so neither is given as a value.", "The highest energy at which K 3p holds most of the states is −12.03 eV, and the next band begins 6.00 eV above that.", "The rest of the states lies in shells that aren't named, such as most elements' outer s, or in no orbital, as between the atoms. At the conduction-band bottom it is so large that the named shells are a poor description. Most metals' empty p shells aren't projected on, so their neighbours' counts and shares take in part of that weight.", "The remaining notes are on the crystal's structure and ground state.", "Learned potentials relaxed some other structures of this formula and put them higher, and DFT didn't calculate them, so one may still be lower."]}, "run_times": {"this_property": ["Our DFT code, r²SCAN+rVV10 single point with density of states (20 atoms, 48 k-points, 384-point k-mesh for the density of states): 41 s on 16 vCPUs (AMD EPYC)."]}}